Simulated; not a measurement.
{"formula": "TlCuMnTeSe2", "space_group": "P2_1/m", "property": "Bader charges", "method": {"name": "r²SCAN, with Bader's analysis of the density", "program": "our DFT code", "known_error": "In our tests on over 100 crystals, our DFT code's and VASP's mean charges of an element differed by 0.01 e in the median, and by about 0.3 e at most, in perchlorates, where our DFT code's match a calculation with all the electrons."}, "notes": ["A Bader charge is not an oxidation state: in a salt it's usually smaller, and in an alloy it also counts how the atoms share the space.", "Our own script averages the atoms' charges, and gives any maximum of the density on a bond between two like atoms of a non-metal or metalloid to those atoms.", "Electrons between the atoms, as in an electride, count as an atom's unless the density has a maximum there.", "The values leave out spin–orbit coupling.", "The remaining notes are on the crystal's structure and ground state.", "Without a U, r²SCAN can turn an insulating sulfide or selenide with moments into a metal, as r²SCAN did GaV₄S₈ in our tests, though most such metals had no gap in HSE06 either.", "r²SCAN can give a metal moments that are too large, or that the real one lacks, and can choose the wrong order."], "structure": {"cell": {"a": 8.336, "b": 3.895, "c": 9.591, "beta": 111.52}, "sites": [["Tl", "2e", 0.2276, 0.25, 0.2087], ["Cu", "2e", 0.4257, 0.25, 0.9109], ["Mn", "2e", 0.8234, 0.25, 0.35], ["Te", "2e", 0.4026, 0.25, 0.6311], ["Se", "2e", 0.7377, 0.25, 0.0683], ["Se", "2e", 0.9662, 0.25, 0.6327]], "relaxed_in": "r²SCAN", "starting_structure": "a calculated one from the Open Quantum Materials Database"}, "values": {"mean_charges_e": {"Tl": 0.56, "Cu": 0.36, "Mn": 1.09, "Te": -0.52, "Se": -0.74}, "mean_basin_volumes_Å3": {"Tl": 30.6, "Cu": 13.3, "Mn": 11.4, "Te": 34.6, "Se": 27.5}}, "ground_state": {"method": "r²SCAN", "program": "our DFT code", "energy_above_hull_meV_per_atom": 52, "magnetic_order": "ferromagnetic"}, "run_times": {"this_property": ["Our DFT code, r²SCAN single point with Bader charges (12 atoms, 336 k-points, spin-polarised): 1.9 min on 16 vCPUs (Intel Xeon)."]}}